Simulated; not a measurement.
{"formula": "CeRhAs", "space_group": "Pnma", "property": "the elastic constants, and the bulk, shear and Young's moduli", "method": {"name": "small strains, starting from the crystal as relaxed in rev-vdW-DF2", "program": "VASP 6.6.1", "run_in": "rev-vdW-DF2", "as_run": ["VASP strained the relaxed crystal, in rev-vdW-DF2."], "by_quantity": ["bulk modulus: rev-vdW-DF2, Hill's mean"], "in_general": "The cell is strained slightly along each independent direction, its atoms are relaxed, and the elastic constants are read from the stresses, in the ground state's own method and magnetic order. The moduli are Hill's means for a dense polycrystal at 0 K. They say how a perfect crystal gives at first, and nothing of when it yields or breaks. Our DFT code, VASP or ABINIT gives the forces and stresses, and our own scripts fit the constants to them. Outside our DFT code they also relax the atoms, and they correct VASP's stress for its cutoff."}, "notes": ["VASP strained the relaxed crystal, in rev-vdW-DF2."], "caution": "Some of these results are doubtful; see the notes after them.", "values": {"bulk_modulus_in_GPa": 107, "shear_modulus_in_GPa": 34, "Young's_modulus_in_GPa": 92}, "structure": {"cell": {"a": 7.474, "b": 4.368, "c": 7.298}, "sites": [["Ce", "4c", -0.0091, 0.25, 0.2264], ["Rh", "4c", 0.247, 0.25, 0.5708], ["As", "4c", 0.285, 0.25, 0.9107]], "relaxed_in": "rev-vdW-DF2", "starting_structure": "a measured one from the Crystallography Open Database"}, "notes_on_the_results": {"notes": ["Elastic constants in GPa (atoms relaxed under strains of about 2%, x along a and y in the plane of a and b): C₁₁ = 96.4, C₁₂ = 67.8, C₁₃ = 84.1, C₂₂ = 190, C₂₃ = 152, C₃₃ = 210, C₄₄ = 32.5, C₅₅ = 40.0, C₆₆ = 40.9.", "A polycrystal, by Hill's mean: bulk modulus 107 GPa, shear modulus 33.8 GPa, Young's modulus 91.6 GPa, Poisson's ratio 0.36. The crystal is so anisotropic that the mean is only a rough guide, since Reuss's and Voigt's bounds put the bulk modulus between 90.5 and 123 GPa.", "A strain moves atoms by up to 0.07 Å, so a constant may depend on the strain's size."]}, "run_times": {"this_calculation": ["The learned potential PET-OMat, finite-difference Hessian to precondition DFT's relaxation, 7 runs (12 atoms): 9 to 14 s each on 4 vCPUs (AMD EPYC), summing to 75 s.", "VASP, rev-vdW-DF2 relaxation in a fixed cell for the elastic constants, 7 runs (12 atoms, 832 k-points): from 38 min (2 steps) to 2.4 h (4 steps) on 16 vCPUs, summing to 13 h.", "VASP, rev-vdW-DF2 single point for the elastic constants (12 atoms, 832 k-points): 26 min on 16 vCPUs (AMD EPYC).", "Together these used 210 vCPU-hours."]}}